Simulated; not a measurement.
{"formula": "La6As5", "space_group": "C2/m", "property": "plasma frequency and Fermi velocity", "method": {"name": "r²SCAN+rVV10", "program": "The DFT code and BoltzTraP2 26.3.1", "known_error": "In our tests on 28 metals, its plasma frequencies missed the measured ones by 13% in the median and were mostly too high, most of all in the magnets Fe and FeSn, at 1.7 and 2.6 times the measured."}, "notes": ["BoltzTraP2 interpolated the bands from 183 irreducible k-points. The sums over the Fermi surface are at 300 K, without spin–orbit coupling. The plasma frequency is Drude's, unscreened. All electrons are taken to have one mean free path λ, which isn't calculated. Correlations that make electrons heavier are left out.", "These are the figures of the magnetic order that is given, and can change much with that order."], "caution": "The crystal's structure or ground state is in some doubt; see the notes after the results.", "structure": {"cell": {"a": 7.516, "b": 13.006, "c": 7.519, "beta": 109.48}, "sites": [["La", "4i", 0.2411, 0, 0.7577], ["La", "8j", 0.2427, 0.1722, 0.2452], ["As", "2a", 0, 0, 0], ["As", "4g", 0, 0.3343, 0], ["As", "4h", 0, 0.1666, 0.5]], "relaxed_in": "r²SCAN+rVV10", "starting_structure": "a calculated one from the Alexandria database"}, "values": {"plasma_frequency_eV": 2.48, "rms_fermi_velocity_1e5_m_per_s": 4.04, "resistivity_times_mean_free_path_1e-16_ohm_m2": 34.3, "lowest_plasma_frequency_eV": 2.31, "highest_plasma_frequency_eV": 2.59, "resistivity_times_mean_free_path_along_best_axis_1e-16_ohm_m2": 31.9, "resistivity_times_mean_free_path_along_worst_axis_1e-16_ohm_m2": 38.3, "spin_polarisation_of_current_percent": 7}, "ground_state": {"method": "r²SCAN+rVV10", "program": "dft", "energy_above_hull_meV_per_atom": 19, "magnetic_order": "ferromagnetic"}, "notes_on_the_results": {"notes": ["The plasma frequency is 2.59 eV along b, 2.51 at 16° from a and 2.31 at 16° from the normal to the ab plane, with a root mean square of 2.48.", "The resistivity times λ is 31.9 × 10⁻¹⁶ Ω m² along b, 33.5 at 2° from a and 38.3 at 2° from the normal to the ab plane, with a harmonic mean of 34.3.", "The mean plasma frequency is 1.81 eV for the majority spin and 1.68 eV for the minority spin, which add in squares. In these sums the two spins have 0.19 and 0.26 states per eV and atom, with root-mean-square velocities of 4.54 and 3.62 × 10⁵ m/s. With one relaxation time, the current's spin polarisation is 7%, in favour of the majority spin.", "The remaining notes are on the crystal's structure and ground state.", "DFT often gives a metal weak moments that the real one lacks, so this one's may not be real."]}, "run_times": {"this_property": ["r²SCAN+rVV10 single point with band energies, 3 runs (11 atoms, 256 k-points, spin-polarised): from 44 s (bands at 68 k-points) to 75 s (bands at 320 k-points) on 16 vCPUs (AMD EPYC), summing to 3.0 min.", "BoltzTraP2, band interpolation and Boltzmann transport, 2 runs (11 atoms, 7 bands): 2 s (68 irreducible k-points) and 3 s (183 irreducible k-points) on 4 vCPUs (Intel Xeon).", "Together these used 49 vCPU-minutes."]}}